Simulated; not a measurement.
{"formula": "CdTaSbO6", "space_group": "P-31c", "property": "spin–orbit splittings at the band edges", "method": {"name": "r²SCAN with spin–orbit coupling", "program": "dft", "known_error": "In our tests on 11 semiconductors with no atom heavier than tellurium, r²SCAN's split-off energies were typically 5% under the measured ones (in Carrier and Wei, arXiv:cond-mat/0403409), while its gaps are usually too narrow, and its spin splittings have had only one test against measurement (Sakano et al., arXiv:1205.3005)."}, "notes": ["The bands, and so the gap, were made self-consistent with spin–orbit coupling, with no atom moved.", "The crystal has an inversion, which with time reversal keeps every level twofold, so no band's spins are split.", "The remaining notes are on the crystal's structure and ground state.", "In a wide-gap oxide of Ti, V, Nb, Ta, Mo or W, the gap in r²SCAN is typically 0 to 15% below the measured edge of absorption, by our tests."], "values": {"r²SCAN_gap_without_the_coupling_eV": 3.22, "r²SCAN_gap_with_the_coupling_eV": 3.22, "valence_top_at": "M", "conduction_bottom_at": "Γ", "valence_spin_splitting_meV": 0, "valence_spin_splitting_coefficient_α_eV_Å": 0, "conduction_spin_splitting_meV": 0, "conduction_spin_splitting_coefficient_α_eV_Å": 0}, "structure": {"cell": {"a": 5.287, "c": 9.562}, "sites": [["Cd", "2b", 0, 0, 0], ["Ta", "2c", "1/3", "2/3", 0.25], ["Sb", "2d", "2/3", "1/3", 0.25], ["O", "12i", -0.001, 0.3671, 0.1381]], "relaxed_in": "r²SCAN", "starting_structure": "a calculated one from the Alexandria database"}, "ground_state": {"method": "r²SCAN", "program": "dft", "energy_above_hull_meV_per_atom": 58, "magnetic_order": "none"}, "notes_on_the_results": {"notes": ["Without the coupling, neither edge is a threefold level that lies clear of the other bands, so no split-off energy is given."]}, "run_times": {"this_property": ["r²SCAN+SOC single point with band energies (18 atoms, 48 k-points, with a search for the band edges over many further k-points): 19 s on 16 vCPUs (Intel Xeon)."]}}